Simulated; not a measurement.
{"formula": "BaMnSe2", "space_group": "P2_1/c", "property": "orbital make-up of the electronic states", "method": {"name": "r²SCAN+rVV10, with Löwdin's projections of the states", "program": "our DFT code", "known_error": "In our tests on 61 crystals, our DFT code and VASP agreed within 0.05 eV on a centre and 1 point on a share nine times in ten, but another choice of orbitals often changes a share by 10 to 60% of itself, and typically moves a centre by 0.1 eV, or by 0.3 for an early metal's d and 0.7 for a metal's p."}, "notes": ["Our DFT code projects the states on free atoms' orbitals, made orthogonal by Löwdin's method, and our own script averages over energy, so counts and shares are approximate.", "A shell's centre is the mean energy of the middle 80% of its filled states, over all its element's atoms, and its marks are the means around their 10% and 90% points. Its count includes its share of the bonds, so a formally empty shell has one too.", "Energies are from the valence-band top, and states are counted down to −12 eV, or −17 for Ba 5p and Se 4p. A shell may have gaps between its marks, so its centre is a mean and needn't be a level. Weight in a distant band can pull a mark far out, and the centre too.", "The shares of the highest filled and the lowest empty state are means over any states that are degenerate with them. Those within 0.3 eV can differ, since a flatter band nearby can outweigh that state.", "The rest of the states lies in shells that aren't named, such as most elements' outer s, or in no orbital, as between the atoms. Most metals' empty p shells aren't projected on, so their neighbours' counts and shares take in part of that weight.", "The empty d shell of Ba is projected on for the shares, and not for the counts.", "The d shell of Ba is wide enough to take in part of the neighbours' states, so its weight in the filled states can be too high.", "These states are calculated without spin–orbit coupling, which would split Ba 5p and Se 4p.", "The remaining notes are on the crystal's structure and ground state.", "Without a U, the gap in r²SCAN+rVV10 of a compound with moments on an open d shell can be several times too narrow.", "r²SCAN+rVV10 can choose the wrong magnetic order, or give one to a crystal that really has none."], "structure": {"cell": {"a": 7.97, "b": 7.75, "c": 8.076, "beta": 97.3}, "sites": [["Ba", "4e", 0.1549, 0.0706, 0.2726], ["Mn", "4e", 0.4005, 0.6775, 0.1094], ["Se", "4e", 0.1064, 0.7423, 0.513], ["Se", "4e", 0.4405, 0.1528, 0.653]], "relaxed_in": "r²SCAN+rVV10", "starting_structure": "a calculated one from the Alexandria database"}, "values": {"filled_shells": {"Ba 5p": {"electrons_per_atom": 6.0, "centre_eV": -12.32, "lower_mark_eV": -13.0, "upper_mark_eV": -11.3}, "Mn 3d": {"electrons_per_atom": 5.4, "centre_eV": -2.42, "lower_mark_eV": -3.4, "upper_mark_eV": -0.6}, "Se 4p": {"electrons_per_atom": 5.3, "centre_eV": -1.74, "lower_mark_eV": -3.6, "upper_mark_eV": -0.3}}, "shares_within_0.3_eV_of_the_valence_band_top_percent": {"Se 4p": 70, "Mn 3d": 22, "Ba 5d": 5, "the rest": 4}, "shares_within_0.3_eV_of_the_conduction_band_bottom_percent": {"Mn 3d": 65, "Ba 5d": 19, "Se 4p": 3, "the rest": 13}, "shares_of_the_highest_filled_state_percent": {"Se 4p": 69, "Mn 3d": 24, "Ba 5d": 3, "the rest": 4}, "shares_of_the_lowest_empty_state_percent": {"Mn 3d": 60, "Ba 5d": 24, "Se 4p": 3, "the rest": 13}}, "ground_state": {"method": "r²SCAN+rVV10", "program": "our DFT code", "energy_above_hull_meV_per_atom": 88, "magnetic_order": "antiferromagnetic"}, "notes_on_the_results": {"notes": ["The highest energy at which Ba 5p holds most of the states is −12.07 eV, with no empty range between that and the next filled states."]}, "run_times": {"this_property": ["Our DFT code, r²SCAN+rVV10 single point with density of states, 2 runs (32 atoms, 36 k-points, 196-point k-mesh for the density of states, spin-polarised): 15 to 32 min each on 16 vCPUs (Intel Xeon).", "Of these, the runs added for the analysis of the shells (methods run: r²SCAN+rVV10) used 4.0 vCPU-hours.", "Of these, the runs added for the analysis of the band edges (methods run: r²SCAN+rVV10) used 8.5 vCPU-hours.", "A calculation may also rest on runs that weren't added for it."]}}